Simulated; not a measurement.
{"formula": "Mg2CoRuAs2", "space_group": "Ibam", "property": "Bader charges", "method": {"name": "r²SCAN, with Bader's analysis of the density", "program": "our DFT code", "known_error": "In our tests on over 100 crystals, our DFT code's and VASP's mean charges of an element differed by 0.01 e in the median, and by about 0.3 e at most, in perchlorates, where our DFT code's match a calculation with all the electrons."}, "notes": ["A Bader charge is not an oxidation state: in a salt it's usually smaller, and in an alloy it also counts how the atoms share the space.", "Our own script averages the atoms' charges, and gives any maximum of the density on a bond between two like atoms of a non-metal or metalloid to those atoms.", "Electrons between the atoms, as in an electride, count as an atom's unless the density has a maximum there.", "The remaining notes are on the crystal's structure and ground state.", "r²SCAN puts the magnetic metals Cr, Fe and Co too low in energy beside many of their compounds, so one that has been made can seem unstable, most of all where that element is among its competing phases.", "r²SCAN can give a metal moments that are too large, or that the real one lacks, and can choose the wrong order."], "values": {"mean_charges_e": {"Mg": 1.61, "Co": -0.2, "Ru": -0.71, "As": -1.15}, "mean_basin_volumes_Å3": {"Mg": 6.2, "Co": 13.3, "Ru": 18.9, "As": 26.2}}, "structure": {"cell": {"a": 5.633, "b": 11.927, "c": 5.769}, "sites": [["Mg", "8j", 0.2485, 0.1568, 0], ["Co", "4a", 0, 0, 0.25], ["Ru", "4b", 0.5, 0, 0.25], ["As", "8j", 0.2369, 0.8835, 0]], "relaxed_in": "r²SCAN", "starting_structure": "a calculated one from the Alexandria database"}, "ground_state": {"method": "r²SCAN", "program": "our DFT code", "energy_above_hull_meV_per_atom": 115, "magnetic_order": "antiferromagnetic"}, "run_times": {"this_property": ["Our DFT code, r²SCAN single point with Bader charges (24 atoms, 288 k-points, spin-polarised): 3.0 min on 16 vCPUs (AMD EPYC)."]}}